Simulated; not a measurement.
{"formula": "Ca6Pt2Au", "space_group": "Immm", "property": "plasma frequency and Fermi velocity", "method": {"name": "r²SCAN", "program": "The DFT code and BoltzTraP2 26.3.1", "known_error": "In our tests on 28 metals, its plasma frequencies missed the measured ones by 13% in the median and were mostly too high, most of all in the magnets Fe and FeSn, at 1.7 and 2.6 times the measured."}, "notes": ["BoltzTraP2 interpolated the bands from 162 irreducible k-points. The sums over the Fermi surface are at 300 K, without spin–orbit coupling. The plasma frequency is Drude's, unscreened. All electrons are taken to have one mean free path λ, which isn't calculated. Correlations that make electrons heavier are left out."], "structure": {"cell": {"a": 4.966, "b": 7.028, "c": 14.856}, "sites": [["Ca", "4g", 0, 0.2422, 0], ["Ca", "8l", 0, 0.2541, 0.33], ["Pt", "4i", 0, 0, 0.1666], ["Au", "2c", 0.5, 0.5, 0]], "relaxed_in": "r²SCAN", "starting_structure": "a calculated one from the Alexandria database"}, "values": {"plasma_frequency_eV": 3.28, "rms_fermi_velocity_1e5_m_per_s": 5.94, "resistivity_times_mean_free_path_1e-16_ohm_m2": 27.8, "lowest_plasma_frequency_eV": 3.07, "highest_plasma_frequency_eV": 3.48, "resistivity_times_mean_free_path_along_best_axis_1e-16_ohm_m2": 25.2, "resistivity_times_mean_free_path_along_worst_axis_1e-16_ohm_m2": 30.0}, "ground_state": {"method": "r²SCAN", "program": "dft", "energy_above_hull_meV_per_atom": 38, "magnetic_order": "none"}, "notes_on_the_results": {"notes": ["The plasma frequency is 3.48 eV along a, 3.26 along b and 3.07 along c, with a root mean square of 3.28. On their own k-mesh, these sums have 0.34 states per eV and atom at the Fermi level.", "The resistivity times λ is 25.2 × 10⁻¹⁶ Ω m² along a, 28.6 along b and 30.0 along c, with a harmonic mean of 27.8."]}, "run_times": {"this_property": ["r²SCAN single point with band energies, 3 runs (9 atoms, 200 k-points): from 11 s (bands at 65 k-points) to 18 s (bands at 320 k-points) on 16 vCPUs (AMD EPYC), summing to 44 s.", "BoltzTraP2, band interpolation and Boltzmann transport, 2 runs (9 atoms, 6 bands): 4 s (65 irreducible k-points) and 4 s (162 irreducible k-points) on 4 vCPUs (AMD EPYC).", "Together these used 12 vCPU-minutes."]}}